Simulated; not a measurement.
{"material": "amorphous Hf₆₄La₃₆ oxynitride with 28% N", "nominal_atomic_percent": {"Hf": 24.65, "La": 13.86, "N": 17.22, "O": 44.27}, "how_its_cells_were_made": "The learned potential PET-MAD-S 1.6 cooled 6 melts of about 102 atoms (starting temperature 4400 to 4500 K) at 97 to 300 K/ps, with its pressure corrected to DFT's, to 45% of their starting temperature, and then to 300 K in a few ps. VASP, in r²SCAN+rVV10 without spin, then relaxed each glass's atoms and volume at 0 K. Springs kept the hot anions from pairing. So fast a quench leaves more disorder than a real glass has, and the composition may really crystallise or unmix.", "cell": "Number 1 of 6. One cell's values scatter about the glass's.", "atoms_in_the_cell": {"Hf": 26, "La": 14, "N": 18, "O": 46}, "structure": {"method": "A learned potential's quench, last relaxed in r²SCAN+rVV10 by our DFT code.", "cubic_cell_side_angstrom": 11.453, "positions_angstrom": {"Hf": [[4.88, 3.19, 3.75], [6.07, 11.19, 8.56], [0.97, 9.86, 3.6], [4.12, 2.17, 9.27], [6.16, 2.22, 1.11], [8.73, 6.66, 0.01], [9.35, 4.68, 8.63], [10.81, 9.58, 6.33], [5.52, 7.86, 9.21], [6.11, 4.52, 9.34], [7.13, 1.51, 4.9], [0.83, 8.91, 0.67], [4.11, 9.12, 5.54], [5.89, 5.53, 0.78], [6.22, 10.25, 0.35], [11.26, 7.87, 9.49], [7.08, 9.98, 5.86], [9.15, 9.78, 10.9], [8.36, 8.19, 8.03], [8.3, 1.68, 9.82], [9.88, 3.06, 0.56], [10.89, 11.37, 9.01], [1.56, 2.46, 3.24], [3.26, 3.82, 0.81], [2.85, 6.3, 10.05], [2.19, 7.27, 7.17]], "La": [[2.71, 0.58, 6.42], [2.99, 6.68, 3.59], [7.54, 8.41, 3.05], [4.19, 11.26, 2.87], [10.59, 6.32, 5.62], [0.93, 3.47, 9.37], [1.23, 0.69, 0.41], [6.2, 5.98, 5.83], [10.54, 1.88, 6.1], [2.83, 4.16, 6.35], [0.29, 5.7, 1.68], [2.82, 9.91, 9.51], [8.42, 4.43, 3.32], [9.48, 0.3, 2.77]], "N": [[0.28, 8.01, 7.49], [2.95, 9.24, 3.96], [8.98, 2.07, 4.37], [0.01, 2.36, 1.77], [5.14, 3.65, 11.15], [1.48, 7.59, 10.71], [2.05, 5.56, 8.37], [6.49, 9.17, 7.77], [3.59, 7.83, 8.77], [9.79, 9.43, 8.86], [8.1, 2.1, 0.56], [6.11, 1.54, 3.13], [3.51, 2.38, 2.23], [10.03, 3.2, 10.07], [4.11, 0.27, 8.48], [10.23, 8.17, 0.22], [8.86, 8.98, 6.19], [7.36, 6.73, 1.52]], "O": [[4.95, 10.92, 5.31], [8.84, 6.29, 7.42], [5.16, 9.65, 10.2], [5.59, 9.39, 1.98], [0.02, 8.49, 4.79], [10.95, 11.0, 4.66], [1.09, 2.62, 5.19], [1.92, 4.46, 2.7], [8.11, 10.13, 1.21], [6.58, 3.5, 5.04], [1.85, 0.38, 3.39], [5.27, 0.45, 0.63], [10.67, 4.08, 7.31], [7.49, 5.29, 10.64], [9.44, 1.11, 8.24], [2.78, 2.38, 10.79], [2.45, 10.2, 0.66], [2.69, 9.57, 6.9], [9.88, 0.27, 10.83], [7.48, 11.05, 10.13], [4.7, 3.79, 8.13], [3.94, 7.13, 5.96], [9.61, 4.98, 1.03], [4.01, 5.71, 1.49], [0.27, 11.28, 7.16], [10.14, 6.2, 9.78], [1.58, 6.08, 5.55], [0.44, 9.97, 10.26], [7.72, 3.53, 8.59], [3.79, 2.25, 5.11], [7.72, 8.18, 10.26], [7.78, 10.91, 4.21], [6.07, 8.43, 4.92], [0.88, 1.08, 9.62], [11.38, 10.41, 1.89], [2.5, 2.42, 7.91], [1.12, 7.88, 2.36], [6.22, 1.67, 9.45], [6.21, 4.06, 2.18], [6.97, 0.38, 6.8], [1.79, 4.82, 11.23], [10.58, 5.27, 3.63], [8.02, 6.29, 4.5], [6.3, 6.24, 8.19], [4.98, 6.28, 10.47], [4.38, 5.0, 4.53]]}}, "density": {"method": "The volume that VASP's r²SCAN+rVV10 gave after the learned potential's quench.", "known_error": "It was 4% from the measured density (root mean square) in 45 oxide glasses and dense films.", "g_per_cm3": 8.37}, "thermal_conductivity": {"method": "Calculated by the harmonic theory of Allen and Feldman, in r²SCAN+rVV10 without spin, by our plane-wave PAW DFT code. That relaxed the cell's atoms again at its volume, to 0.003 eV/Å, and found its force constants by perturbation theory, at 500 eV and Γ. They were interpolated to 4×4×4 wavevectors, with the long-ranged forces of the Born charges. A mode's diffusivity sums its couplings to the others by the heat flux, and we gave that sum's delta function a Gaussian's standard deviation of 0.92 meV, which is four spacings of the lower half of the modes. The modes have Bose–Einstein statistics, and the structure is frozen at every temperature. Anharmonicity, the long free paths of sound waves, any electrons' heat and a film's interfaces are left out.", "known_error": "It usually reads low, and it failed its check on films. For about 55 bulk oxide glasses at room temperature, it gave a median 0.8 of the measured value, and 0.65 to 1.1 for eight in ten. About a quarter of those were measured as diffusivities, which we multiplied by our own heat capacities. For 19 oxide and nitride films the median was 0.8 too, but that range was 0.5 to 1.6, and it predicted the changes between one laboratory's films no better than assuming none. In–Zn and In–Ga–Zn oxides read 0.45 to 0.75, and no oxide of Hf or Zr could be checked. Other temperatures are nearly unchecked, and the cold values can be much lower still, as Si₃N₄'s was at 100 K.", "at_300_k_w_per_m_k": 0.744, "along_x_y_and_z_at_300_k_w_per_m_k": [0.76, 0.77, 0.702], "by_temperature_w_per_m_k": {"100 K": 0.413, "150 K": 0.541, "200 K": 0.633, "250 K": 0.698, "300 K": 0.744, "400 K": 0.8, "500 K": 0.83, "600 K": 0.848}}, "dielectric_response": {"method": "Perturbation theory in r²SCAN+rVV10 by our DFT code, on a shifted 2×2×2 mesh, with the ions' part from the harmonic modes at Γ. One soft mode can dominate that part in a cell.", "known_error": "These weren't themselves checked against measurements. In 356 oxide cells both constants were a median 2% above those of a method in VASP, whose static constant erred by about 25% against measured oxides. That one was 1.6 to 1.8 times too high for five of nine films with much La or Zr, and only 0.4 to 0.6 of the four highest measured constants, those of Nb₂O₅, SrTa₂O₆, LaLuO₃ and a bismuth borate.", "electronic_dielectric_constant": 5.08, "static_dielectric_constant": 24.1, "mean_born_charges_e": {"Hf": 4.6, "La": 4.28, "N": -3.21, "O": -2.65}}, "notes_on_the_results": {"remarks": ["1 of the 6 melts showed Bragg peaks at first, and ended amorphous only when cooled again, faster."]}, "run_times": ["r²SCAN+rVV10 relaxation, perturbation theory with a field and Allen–Feldman sums in our DFT code (104 atoms): 818 s on 16 vCPUs (AMD EPYC)."]}